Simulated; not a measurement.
{"formula": "SrCaSn2O6", "space_group": "Pmn2_1", "property": "shifts of the vibrations at Γ with pressure", "method": {"name": "harmonic modes at Γ, from force constants by perturbation theory in r²SCAN, in cells with 2% less and more volume, with the shape and atoms relaxed", "program": "The DFT code, with our own scripts for the modes and their slopes", "known_error": "In our tests on 14 insulators without moments, half of 62 measured slopes, all under 10 cm⁻¹ per GPa, were met within 0.4, and nine in ten within 1.1."}, "notes": ["A Grüneisen parameter is −d ln ν/d ln V, and a slope is that times the frequency over the bulk modulus, both at zero pressure and 0 K.", "In our tests, two codes' Grüneisen parameters differed by up to 0.15 for lines above 170 cm⁻¹, and mostly by up to 0.4 for those from 90 to 150, and none under 90 was compared. For a line near 90 cm⁻¹ that pressure softens fast, they were −5.9 and −4.4.", "Polar modes are taken at their transverse frequencies.", "The values leave out spin–orbit coupling.", "The remaining notes are on the crystal's structure and ground state.", "The gap in r²SCAN is typically 20 to 30% too narrow, by our tests."], "structure": {"cell": {"a": 7.989, "b": 5.718, "c": 5.622}, "sites": [["Sr", "2a", 0, 0.218, 0], ["Ca", "2a", 0, 0.698, 0.4785], ["Sn", "4b", 0.2493, 0.7526, 0.9925], ["O", "2a", 0, 0.2821, 0.5675], ["O", "2a", 0, 0.7719, 0.8938], ["O", "4b", 0.2009, 0.9524, 0.2926], ["O", "4b", 0.2068, 0.4676, 0.2087]], "relaxed_in": "r²SCAN", "starting_structure": "a calculated one from the Open Quantum Materials Database"}, "values": {"highest_mode_slope_cm-1_per_GPa": 6.7, "highest_mode_gruneisen_parameter": 1.49, "least_gruneisen_parameter_of_modes_from_50_cm-1": 0.4, "modes": [{"frequency_cm-1": 98, "symmetry": "A2", "allowed_in": "Raman", "gruneisen_parameter": 1.1, "slope_cm-1_per_GPa": 0.7, "kinetic_energy_and_motion": "Sn 35%, Sr 27%, O 26%"}, {"frequency_cm-1": 111, "symmetry": "A1", "allowed_in": "Raman and infrared", "gruneisen_parameter": 1.6, "slope_cm-1_per_GPa": 1.1, "kinetic_energy_and_motion": "Sr 83%"}, {"frequency_cm-1": 119, "symmetry": "B1", "allowed_in": "Raman and infrared", "gruneisen_parameter": 1.4, "slope_cm-1_per_GPa": 1.0, "kinetic_energy_and_motion": "Sn 63%, O 30%"}, {"frequency_cm-1": 121, "symmetry": "B2", "allowed_in": "Raman and infrared", "gruneisen_parameter": 1.5, "slope_cm-1_per_GPa": 1.1, "kinetic_energy_and_motion": "Sr 77%, Sn 16%"}, {"frequency_cm-1": 129, "symmetry": "A1", "allowed_in": "Raman and infrared", "gruneisen_parameter": 2.3, "slope_cm-1_per_GPa": 1.9, "kinetic_energy_and_motion": "O 72%, Ca 18%"}, {"frequency_cm-1": 141, "symmetry": "A2", "allowed_in": "Raman", "gruneisen_parameter": 1.6, "slope_cm-1_per_GPa": 1.4, "kinetic_energy_and_motion": "Sr 42%, Sn 42%"}, {"frequency_cm-1": 153, "symmetry": "B1", "allowed_in": "Raman and infrared", "gruneisen_parameter": 2.3, "slope_cm-1_per_GPa": 2.2, "kinetic_energy_and_motion": "Sr 42%, Sn 27%, Ca 16%"}, {"frequency_cm-1": 156, "symmetry": "A2", "allowed_in": "Raman", "gruneisen_parameter": 0.4, "slope_cm-1_per_GPa": 0.4, "kinetic_energy_and_motion": "Sn 91%"}, {"frequency_cm-1": 158, "symmetry": "B1", "allowed_in": "Raman and infrared", "gruneisen_parameter": 2.7, "slope_cm-1_per_GPa": 2.6, "kinetic_energy_and_motion": "Ca 47%, Sr 35%"}, {"frequency_cm-1": 160, "symmetry": "B2", "allowed_in": "Raman and infrared", "gruneisen_parameter": 1.7, "slope_cm-1_per_GPa": 1.7, "kinetic_energy_and_motion": "Sr 39%, Ca 30%, Sn 24%"}, {"frequency_cm-1": 162, "symmetry": "A1", "allowed_in": "Raman and infrared", "gruneisen_parameter": 1.4, "slope_cm-1_per_GPa": 1.4, "kinetic_energy_and_motion": "Ca 50%, Sn 25%, Sr 19%"}, {"frequency_cm-1": 165, "symmetry": "A2", "allowed_in": "Raman", "gruneisen_parameter": 1.9, "slope_cm-1_per_GPa": 1.9, "kinetic_energy_and_motion": "O 75%, Sr 17%"}, {"frequency_cm-1": 168, "symmetry": "B2", "allowed_in": "Raman and infrared", "gruneisen_parameter": 1.9, "slope_cm-1_per_GPa": 2.0, "kinetic_energy_and_motion": "Sr 47%, Ca 36%"}, {"frequency_cm-1": 173, "symmetry": "A1", "allowed_in": "Raman and infrared", "gruneisen_parameter": 1.99, "slope_cm-1_per_GPa": 2.1, "kinetic_energy_and_motion": "Sr 44%, Ca 26%, O 16%"}, {"frequency_cm-1": 187, "symmetry": "B2", "allowed_in": "Raman and infrared", "gruneisen_parameter": 1.65, "slope_cm-1_per_GPa": 1.9, "kinetic_energy_and_motion": "O 76%, Ca 17%"}, {"frequency_cm-1": 201, "symmetry": "A2", "allowed_in": "Raman", "gruneisen_parameter": 1.4, "slope_cm-1_per_GPa": 1.7, "kinetic_energy_and_motion": "Ca 66%, O 24%"}, {"frequency_cm-1": 211, "symmetry": "B2", "allowed_in": "Raman and infrared", "gruneisen_parameter": 1.65, "slope_cm-1_per_GPa": 2.1, "kinetic_energy_and_motion": "Sn 65%, O 28%"}, {"frequency_cm-1": 218, "symmetry": "B2", "allowed_in": "Raman and infrared", "gruneisen_parameter": 1.8, "slope_cm-1_per_GPa": 2.4, "kinetic_energy_and_motion": "Ca 62%, O 27%"}, {"frequency_cm-1": 226, "symmetry": "A1", "allowed_in": "Raman and infrared", "gruneisen_parameter": 1.96, "slope_cm-1_per_GPa": 2.7, "kinetic_energy_and_motion": "Ca 46%, O 35%"}, {"frequency_cm-1": 227, "symmetry": "A2", "allowed_in": "Raman", "gruneisen_parameter": 0.85, "slope_cm-1_per_GPa": 1.2, "kinetic_energy_and_motion": "O 86%"}, {"frequency_cm-1": 242, "symmetry": "B1", "allowed_in": "Raman and infrared", "gruneisen_parameter": 0.83, "slope_cm-1_per_GPa": 1.2, "kinetic_energy_and_motion": "Sn 59%, O 38%"}, {"frequency_cm-1": 244, "symmetry": "A1", "allowed_in": "Raman and infrared", "gruneisen_parameter": 1.25, "slope_cm-1_per_GPa": 1.9, "kinetic_energy_and_motion": "Sn 60%, O 37%"}, {"frequency_cm-1": 249, "symmetry": "A1", "allowed_in": "Raman and infrared", "gruneisen_parameter": 1.33, "slope_cm-1_per_GPa": 2.0, "kinetic_energy_and_motion": "O 63%, Ca 20%, Sn 16%"}, {"frequency_cm-1": 255, "symmetry": "B2", "allowed_in": "Raman and infrared", "gruneisen_parameter": 1.08, "slope_cm-1_per_GPa": 1.7, "kinetic_energy_and_motion": "O 88%"}, {"frequency_cm-1": 262, "symmetry": "A2", "allowed_in": "Raman", "gruneisen_parameter": 0.83, "slope_cm-1_per_GPa": 1.3, "kinetic_energy_and_motion": "Sn 86%"}, {"frequency_cm-1": 263, "symmetry": "B1", "allowed_in": "Raman and infrared", "gruneisen_parameter": 0.94, "slope_cm-1_per_GPa": 1.5, "kinetic_energy_and_motion": "Sn 59%, O 32%"}, {"frequency_cm-1": 266, "symmetry": "A1", "allowed_in": "Raman and infrared", "gruneisen_parameter": 1.11, "slope_cm-1_per_GPa": 1.8, "kinetic_energy_and_motion": "O 70%, Sn 25%"}, {"frequency_cm-1": 271, "symmetry": "A1", "allowed_in": "Raman and infrared", "gruneisen_parameter": 1.22, "slope_cm-1_per_GPa": 2.0, "kinetic_energy_and_motion": "O 56%, Sn 29%"}, {"frequency_cm-1": 287, "symmetry": "B2", "allowed_in": "Raman and infrared", "gruneisen_parameter": 1.55, "slope_cm-1_per_GPa": 2.7, "kinetic_energy_and_motion": "O 50%, Sn 31%"}, {"frequency_cm-1": 291, "symmetry": "B1", "allowed_in": "Raman and infrared", "gruneisen_parameter": 0.96, "slope_cm-1_per_GPa": 1.7, "kinetic_energy_and_motion": "O 86%"}, {"frequency_cm-1": 294, "symmetry": "B2", "allowed_in": "Raman and infrared", "gruneisen_parameter": 1.66, "slope_cm-1_per_GPa": 3.0, "kinetic_energy_and_motion": "Sn 42%, O 38%"}, {"frequency_cm-1": 314, "symmetry": "A1", "allowed_in": "Raman and infrared", "gruneisen_parameter": 2.0, "slope_cm-1_per_GPa": 3.9, "kinetic_energy_and_motion": "O 94%"}, {"frequency_cm-1": 327, "symmetry": "A2", "allowed_in": "Raman", "gruneisen_parameter": 1.92, "slope_cm-1_per_GPa": 3.9, "kinetic_energy_and_motion": "O 86%"}, {"frequency_cm-1": 342, "symmetry": "B2", "allowed_in": "Raman and infrared", "gruneisen_parameter": 1.25, "slope_cm-1_per_GPa": 2.6, "kinetic_energy_and_motion": "O 96%"}, {"frequency_cm-1": 344, "symmetry": "A2", "allowed_in": "Raman", "gruneisen_parameter": 1.8, "slope_cm-1_per_GPa": 3.8, "kinetic_energy_and_motion": "O 83%"}, {"frequency_cm-1": 348, "symmetry": "A1", "allowed_in": "Raman and infrared", "gruneisen_parameter": 1.26, "slope_cm-1_per_GPa": 2.7, "kinetic_energy_and_motion": "O 60%, Sn 34%"}, {"frequency_cm-1": 349, "symmetry": "B1", "allowed_in": "Raman and infrared", "gruneisen_parameter": 1.81, "slope_cm-1_per_GPa": 3.9, "kinetic_energy_and_motion": "O 78%, Sn 21%"}, {"frequency_cm-1": 364, "symmetry": "A1", "allowed_in": "Raman and infrared", "gruneisen_parameter": 1.51, "slope_cm-1_per_GPa": 3.4, "kinetic_energy_and_motion": "O 77%, Sn 21%"}, {"frequency_cm-1": 388, "symmetry": "A1", "allowed_in": "Raman and infrared", "gruneisen_parameter": 1.37, "slope_cm-1_per_GPa": 3.2, "kinetic_energy_and_motion": "O 93%"}, {"frequency_cm-1": 399, "symmetry": "B2", "allowed_in": "Raman and infrared", "gruneisen_parameter": 1.07, "slope_cm-1_per_GPa": 2.6, "kinetic_energy_and_motion": "O 97%"}, {"frequency_cm-1": 406, "symmetry": "B2", "allowed_in": "Raman and infrared", "gruneisen_parameter": 1.11, "slope_cm-1_per_GPa": 2.8, "kinetic_energy_and_motion": "O 83%, Sn 15%"}, {"frequency_cm-1": 416, "symmetry": "B1", "allowed_in": "Raman and infrared", "gruneisen_parameter": 1.2, "slope_cm-1_per_GPa": 3.1, "kinetic_energy_and_motion": "O 100%"}, {"frequency_cm-1": 424, "symmetry": "A1", "allowed_in": "Raman and infrared", "gruneisen_parameter": 1.17, "slope_cm-1_per_GPa": 3.0, "kinetic_energy_and_motion": "O 100%"}, {"frequency_cm-1": 451, "symmetry": "B2", "allowed_in": "Raman and infrared", "gruneisen_parameter": 1.19, "slope_cm-1_per_GPa": 3.3, "kinetic_energy_and_motion": "O 99%"}, {"frequency_cm-1": 470, "symmetry": "B2", "allowed_in": "Raman and infrared", "gruneisen_parameter": 1.09, "slope_cm-1_per_GPa": 3.1, "kinetic_energy_and_motion": "O 82%, Sn 17%"}, {"frequency_cm-1": 495, "symmetry": "A2", "allowed_in": "Raman", "gruneisen_parameter": 2.48, "slope_cm-1_per_GPa": 7.5, "kinetic_energy_and_motion": "O 100%; stretches Sn–O"}, {"frequency_cm-1": 499, "symmetry": "B1", "allowed_in": "Raman and infrared", "gruneisen_parameter": 2.56, "slope_cm-1_per_GPa": 7.8, "kinetic_energy_and_motion": "O 100%; stretches Sn–O"}, {"frequency_cm-1": 503, "symmetry": "A1", "allowed_in": "Raman and infrared", "gruneisen_parameter": 2.36, "slope_cm-1_per_GPa": 7.2, "kinetic_energy_and_motion": "O 100%; stretches Sn–O"}, {"frequency_cm-1": 610, "symmetry": "B1", "allowed_in": "Raman and infrared", "gruneisen_parameter": 1.88, "slope_cm-1_per_GPa": 7.0, "kinetic_energy_and_motion": "O 95%; stretches Sn–O"}, {"frequency_cm-1": 614, "symmetry": "A2", "allowed_in": "Raman", "gruneisen_parameter": 2.04, "slope_cm-1_per_GPa": 7.7, "kinetic_energy_and_motion": "O 95%; stretches Sn–O"}, {"frequency_cm-1": 615, "symmetry": "B2", "allowed_in": "Raman and infrared", "gruneisen_parameter": 1.83, "slope_cm-1_per_GPa": 6.9, "kinetic_energy_and_motion": "O 95%; stretches Sn–O"}, {"frequency_cm-1": 627, "symmetry": "B1", "allowed_in": "Raman and infrared", "gruneisen_parameter": 1.97, "slope_cm-1_per_GPa": 7.6, "kinetic_energy_and_motion": "O 95%; stretches Sn–O"}, {"frequency_cm-1": 628, "symmetry": "A2", "allowed_in": "Raman", "gruneisen_parameter": 1.85, "slope_cm-1_per_GPa": 7.1, "kinetic_energy_and_motion": "O 95%; stretches Sn–O"}, {"frequency_cm-1": 638, "symmetry": "A1", "allowed_in": "Raman and infrared", "gruneisen_parameter": 1.75, "slope_cm-1_per_GPa": 6.8, "kinetic_energy_and_motion": "O 96%; stretches Sn–O"}, {"frequency_cm-1": 690, "symmetry": "A2", "allowed_in": "Raman", "gruneisen_parameter": 1.6, "slope_cm-1_per_GPa": 6.8, "kinetic_energy_and_motion": "O 98%; stretches Sn–O"}, {"frequency_cm-1": 718, "symmetry": "B2", "allowed_in": "Raman and infrared", "gruneisen_parameter": 1.44, "slope_cm-1_per_GPa": 6.3, "kinetic_energy_and_motion": "O 100%; stretches Sn–O"}, {"frequency_cm-1": 737, "symmetry": "B1", "allowed_in": "Raman and infrared", "gruneisen_parameter": 1.49, "slope_cm-1_per_GPa": 6.7, "kinetic_energy_and_motion": "O 100%; stretches Sn–O"}], "bulk_modulus_GPa": 163, "percent_change_of_axes_for_1_percent_of_volume": {"a": 0.35, "b": 0.32, "c": 0.33}}, "ground_state": {"method": "r²SCAN", "program": "dft", "energy_above_hull_meV_per_atom": 10, "magnetic_order": "none"}, "notes_on_the_results": {"notes": ["A separate calculation of its harmonic spectrum, by frozen waves, found no imaginary mode at its own wavevectors."]}, "run_times": {"this_property": ["r²SCAN relaxation in a fixed cell, 6 runs (20 atoms, 150 k-points): from 17 s (2 steps) to 28 s (4 steps) on 16 vCPUs (AMD EPYC), summing to 2.2 min.", "r²SCAN DFPT Γ-point phonons with their ground state, 3 runs (20 atoms, 72 k-points): 1.9 to 2.8 min each on 16 vCPUs (Intel Xeon), summing to 6.6 min.", "Together these used 2.3 vCPU-hours."]}}